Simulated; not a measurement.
{"material": "Pm-3m SrTiO₃(100) on P-6m2 WN(10-10)", "what": "A dielectric film's permittivity, and the inverse capacitance of its ideal interface, calculated in r²SCAN+rVV10", "check_against_measurements": "The interface capacitance from this method failed its check against measurements, so it is only an ideal, abrupt interface's and shouldn't be taken for a real device's. On six measured capacitors it did worse than guessing, being about 60 m²/F too low for two of amorphous Al₂O₃, for which sapphire stood in, and from 7 too low to 9 too high for the others. The permittivities were far better than guessing, but also missed the bars that were set beforehand: the static one through a few crystals with soft modes, and the electronic one narrowly.", "cell": {"method": "Both lattices are from r²SCAN+rVV10 in VASP, and the electrode is strained to fit the film. This is the pair's smallest fit, whose faces needn't be those that would grow. The learned potential PET-MAD, with D3's dispersion, relaxed 32 placings and chose the endings and how the two lie. r²SCAN+rVV10 in our DFT code then relaxed the stack to 0.01 eV/Å, within any symmetry that it nearly had, and with the electrode's last 3 Å held where that potential left it. The DFT runs have no spin. It wasn't searched for unstable modes, and nothing tests whether the two would react.", "film": {"bulk_lattice_lengths_A": [3.902, 3.902, 3.902], "atoms": 30, "thickness_between_outer_atoms_A": 21.4, "plane_at_the_interface_before_relaxing": "1 Ti and 2 O"}, "electrode": {"bulk_lattice_lengths_A": [2.845, 2.845, 2.888], "atoms": 16, "thickness_between_outer_atoms_A": 8.3, "plane_at_the_interface_before_relaxing": "2 N", "strain_in_the_plane": "−3.0% and −4.5%"}, "shortest_distance_across": "2.24 Å, from the electrode's N to the film's Ti"}, "definitions": "The permittivity is along the film's normal. For a film of thickness t, 1/C per area is t/(ε ε₀) plus this one interface's inverse capacitance, and a capacitor's other interface adds its own. t counts from where the film would begin if all its atoms had the density of its middle, and each Å by which that plane is moved into the film adds 11.29/ε m²/F. A negative value only means that the film acts thinner than t. The added oxide thickness is the same quantity in Å of SiO₂. The electrode's imperfect screening is included. A small part of that, the Fermi level's rise within its bands, was worked out from its levels outside the program. Here t counts from 0.99 Å above the electrode's highest atom. Our DFT code's own output counts t from the input's dielectric_boundary, midway between the two sides, and lacks that small part, so it prints another value.", "with_relaxed_ions": {"method": "r²SCAN+rVV10, on 7×7 k-points with 0.15 eV of Gaussian smearing. A charged sheet over the film draws in 3×10¹² holes per cm², and the values come from a straight line through the potential's change in the film. The ions relax in its field, at 0 K, with the film free along its normal and in shear but clamped in its plane. Constant forces cancel those that the first relaxation left. Electrons were tried first, with frozen ions, and gave no value.", "program": "Our DFT code (PAW, 500 eV)", "known_error": "The permittivity was a median of 4% from measurements at room temperature, on 39 crystals, but four of the five measured above 30 came out 18 to 110% too high. The inverse capacitance failed its check, and in trials on about 40 stacks a thicker film, a tighter relaxation or an electrode's finer k-mesh moved it by up to 0.8 m²/F, but for one that then fell into another structure.", "warnings": ["Some of these results are doubtful; see the notes after them."], "why_null": "The film is too thin or uneven for one permittivity, which varies by 160% in its middle. The bulk crystal is unstable at 0 K in this functional, so the static permittivity depends on how the film has distorted.", "errors_from_the_lines_bend_and_any_leak_alone": {"permittivity": 3000.0, "inverse_capacitance_m2_per_F": 0.1}, "static_permittivity": null, "inverse_interface_capacitance_m2_per_F": 1.1, "added_oxide_thickness_A": 0.4, "notes_on_the_results": {"warnings": ["The gate stack's results may be far off because 0.2% of the carriers leaked into the film. Try fewer carriers or a smaller smearing width. If the film atoms closest to the channel are conducting, move dielectric_boundary past them.", "The gate stack's results may be inaccurate because the permittivity varies by 160.1% near the middle of the film. Use a thicker film of one material.", "So high a permittivity rests on a soft mode, and is very sensitive to the lattice and the temperature."]}}, "with_frozen_ions": {"method": "r²SCAN+rVV10, on 7×7 k-points with 0.15 eV of Gaussian smearing. A charged sheet over the film draws in 3×10¹² holes per cm², and the values come from a straight line through the potential's change in the film. The ions are frozen. Electrons were tried first, with frozen ions, and gave no value.", "program": "Our DFT code (PAW, 500 eV)", "known_error": "The permittivity was 5% too high on average, against 36 measured crystals. This inverse capacitance wasn't compared with measurements. A k-mesh twice as fine moved it by up to 0.3 m²/F on ten electrodes. VASP repeated it within 0.5 on five of the six stacks that had a value in both codes.", "warnings": ["Some of these results are doubtful; see the notes after them."], "errors_from_the_lines_bend_and_any_leak_alone": {"permittivity": 0.02, "inverse_capacitance_m2_per_F": 0.1}, "electronic_permittivity": 5.63, "inverse_interface_capacitance_m2_per_F": 2.1, "added_oxide_thickness_A": 0.7, "notes_on_the_results": {"warnings": ["The gate stack's results may be far off because 0.7% of the carriers leaked into the film. Try fewer carriers or a smaller smearing width. If the film atoms closest to the channel are conducting, move dielectric_boundary past them."]}}, "bulk_crystal": {"method": "The dielectric response of the film's bulk crystal in r²SCAN+rVV10, along the film's normal, at 0 K and in a fixed cell", "program": "our DFT code", "known_error": "Against measurements, the electronic value was 5% too high on average (41 crystals). The static one was a median of 5% off (43), but up to 60% too high where a mode is soft, and over three times too high in rutile.", "why_null": "The crystal has an unstable mode at 0 K, and so no static permittivity.", "pressure_at_this_lattice_GPa": -0.8, "static_permittivity": null, "electronic_permittivity": 5.65}, "structure": {"about": "As relaxed above. The first 30 atoms are the film's.", "cell_in_the_plane_A": [[3.902, 0.0], [0.0, 3.902]], "symbols": "Sr O Ti O O Sr O Ti O O Sr O Ti O O Sr O Ti O O Sr O Ti O O Sr O Ti O O W N W N W N W N W N W N W N W N", "positions_A": "0.01 0.01 37.69; 1.96 1.96 37.90; 1.96 1.96 36.00; 3.91 1.96 35.95; 1.96 3.92 35.95; 0.00 0.01 33.95; 1.96 1.97 33.99; 1.95 1.95 32.06; 0.01 1.97 32.05; 1.96 0.02 32.05; -0.01 0.00 30.09; 1.97 1.97 30.10; 1.93 1.94 28.16; 0.02 1.97 28.15; 1.97 0.02 28.15; -0.01 -0.01 26.20; 1.97 1.97 26.21; 1.92 1.93 24.26; 0.02 1.97 24.26; 1.97 0.02 24.26; -0.02 -0.02 22.30; 1.97 1.98 22.31; 1.91 1.92 20.38; 0.02 1.98 20.37; 1.97 0.03 20.37; 3.87 3.88 18.34; 1.98 1.98 18.42; 1.89 1.89 16.55; 0.03 1.98 16.50; 1.98 0.04 16.50; 1.00 2.96 6.00; 1.00 1.00 6.78; 1.98 0.03 8.45; 1.98 1.98 9.37; 1.00 2.96 11.06; 1.01 1.01 11.87; 1.98 0.03 13.54; 1.98 1.98 14.32; 2.95 1.01 6.00; 2.95 2.96 6.78; 0.03 1.98 8.45; 0.03 0.03 9.36; 2.96 1.01 11.06; 2.95 2.96 11.87; 0.03 1.98 13.54; 0.03 0.03 14.25"}, "run_times": ["structure search with the learned potential PET-MAD and D3 (46 atoms): 190 s on 16 vCPUs (AMD EPYC).", "r²SCAN+rVV10 relaxation of the stack in our DFT code (46 atoms): 227 s on 16 vCPUs (AMD EPYC).", "r²SCAN+rVV10 gating of the stack with frozen ions in our DFT code, 2 runs (46 atoms): 139 to 143 s each on 16 vCPUs (AMD EPYC).", "r²SCAN+rVV10 gating of the stack with relaxed ions in our DFT code (46 atoms): 1,313 s on 16 vCPUs (AMD EPYC).", "r²SCAN+rVV10 dielectric response of the bulk crystal in our DFT code (5 atoms): 20 s on 16 vCPUs (AMD EPYC)."]}